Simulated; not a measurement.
{"formula": "C14H13AgBF4N5", "space_group": "P-1", "property": "Bader charges", "method": {"name": "r²SCAN+rVV10, with Bader's analysis of the density", "program": "our DFT code", "known_error": "In our tests on over 100 crystals, our DFT code's and VASP's mean charges of an element differed by 0.01 e in the median, and by about 0.3 e at most, in perchlorates, where our DFT code's match a calculation with all the electrons."}, "notes": ["Sites are numbered by element in the order of the structure's list, and are given only where an element's atoms differ by 0.05 e or more.", "A Bader charge is not an oxidation state: in a salt it's usually smaller, and in an alloy it also counts how the atoms share the space.", "Our own script averages the atoms' charges, and gives any maximum of the density on a bond between two like atoms of a non-metal or metalloid to those atoms.", "The remaining notes are on the crystal's structure and ground state.", "r²SCAN+rVV10 puts Cu's and Ag's filled d levels too high, so such a compound's gap is typically 0.6 to 1.1 eV too narrow, and can close."], "structure": {"cell": {"a": 7.238, "b": 9.537, "c": 11.893, "alpha": 74.94, "beta": 75.02, "gamma": 84.24}, "sites": [["Ag", "2i", 0.2096, 0.4817, 0.4755], ["B", "2i", 0.3135, 0.0918, 0.7938], ["C", "2i", 0.0585, 0.3456, 0.0913], ["C", "2i", 0.0947, 0.2878, 0.2094], ["C", "2i", 0.1192, 0.1388, 0.2549], ["C", "2i", 0.1066, 0.3801, 0.2809], ["C", "2i", 0.1455, 0.0886, 0.3701], ["C", "2i", 0.1507, 0.1869, 0.4366], ["C", "2i", 0.2042, 0.7673, 0.2112], ["C", "2i", 0.234, 0.8316, 0.0842], ["C", "2i", 0.3403, 0.7336, 0.5468], ["C", "2i", 0.3565, 0.5144, 0.6847], ["C", "2i", 0.3832, 0.8095, 0.6213], ["C", "2i", 0.4049, 0.5825, 0.7632], ["C", "2i", 0.4148, 0.7339, 0.7312], ["C", "2i", 0.4391, 0.4932, 0.8751], ["N", "2i", 0.0154, 0.4817, 0.057], ["N", "2i", 0.1351, 0.3314, 0.391], ["N", "2i", 0.1801, 0.716, 0.313], ["N", "2i", 0.3231, 0.5889, 0.5792], ["N", "2i", 0.488, 0.5511, 0.9491], ["H", "2i", 0.0676, 0.2716, 0.0335], ["H", "2i", 0.1135, 0.0642, 0.2014], ["H", "2i", 0.0933, 0.4967, 0.2475], ["H", "2i", 0.1022, 0.8875, 0.0654], ["H", "2i", 0.1625, -0.0265, 0.4077], ["H", "2i", 0.1709, 0.1535, 0.5271], ["H", "2i", 0.2757, 0.7475, 0.0342], ["H", "2i", 0.3194, 0.7867, 0.4585], ["H", "2i", 0.3419, 0.3976, 0.7077], ["H", "2i", 0.3483, 0.909, 0.0561], ["H", "2i", 0.3909, 0.9269, 0.5939], ["H", "2i", 0.4202, 0.3764, 0.895], ["H", "2i", 0.448, 0.7906, 0.7911], ["F", "2i", 0.1711, -0.0113, 0.8307], ["F", "2i", 0.2699, 0.1887, 0.8688], ["F", "2i", 0.3211, 0.1694, 0.6745], ["F", "2i", 0.491, 0.0214, 0.8007]], "relaxed_in": "r²SCAN+rVV10", "starting_structure": "a measured one from the Crystallography Open Database"}, "values": {"mean_charges_e": {"Ag": 0.61, "B": 2.51, "C": 0.32, "N": -1.13, "H": 0.12, "F": -0.87}, "charges_of_unlike_sites_e": {"C1": 0.69, "C2": 0.01, "C3": 0.0, "C4": 0.56, "C5": 0.0, "C6": 0.49, "C7": 0.96, "C8": 0.05, "C9": 0.52, "C10": 0.52, "C11": -0.01, "C12": 0.0, "C13": -0.01, "C14": 0.68, "N1": -0.82, "N2": -1.32, "N3": -1.36, "N4": -1.32, "N5": -0.83, "H1": 0.12, "H2": 0.12, "H3": 0.11, "H4": 0.13, "H5": 0.08, "H6": 0.12, "H7": 0.12, "H8": 0.11, "H9": 0.14, "H10": 0.12, "H11": 0.09, "H12": 0.12, "H13": 0.14}, "mean_basin_volumes_Å3": {"Ag": 21.7, "B": 1.0, "C": 9.8, "N": 14.9, "H": 6.0, "F": 16.6}}, "ground_state": {"method": "r²SCAN+rVV10", "program": "our DFT code", "energy_above_hull_meV_per_atom": 271, "magnetic_order": "none"}, "notes_on_the_results": {"notes": ["The remaining notes are on the crystal's structure and ground state.", "Its volume ends 6% smaller than in the measured structure from which it began. The calculation leaves out thermal and zero-point expansion."]}, "run_times": {"this_property": ["Our DFT code, r²SCAN+rVV10 single point with Bader charges (76 atoms, 60 k-points): 59 s on 16 vCPUs (AMD EPYC)."]}}